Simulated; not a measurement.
{"formula": "SrNi9Zn4", "space_group": "I4/mcm", "property": "orbital make-up of the electronic states", "method": {"name": "r²SCAN, with Löwdin's projections of the states", "program": "our DFT code", "known_error": "In our tests on 61 crystals, our DFT code and VASP agreed within 0.05 eV on a centre and 1 point on a share nine times in ten, but another choice of orbitals often changes a share by 10 to 60% of itself, and typically moves a centre by 0.1 eV, or by 0.3 for an early metal's d and 0.7 for a metal's p."}, "notes": ["Our DFT code projects the states on free atoms' orbitals, made orthogonal by Löwdin's method, and our own script averages over energy, so counts and shares are approximate.", "A shell's centre is the mean energy of the middle 80% of its filled states, over all its element's atoms, and its marks are the means around their 10% and 90% points. Its count includes its share of the bonds, so a formally empty shell has one too.", "In our tests against measurement (in arXiv:1505.05245 and arXiv:2007.11150), r²SCAN put the d states of Zn and Cd 1.6 to 3.2 eV too high.", "Energies are from the Fermi level, and states are counted down to −12 eV, or −17 for Zn 3d. A shell may have gaps between its marks, so its centre is a mean and needn't be a level. Weight in a distant band can pull a mark far out, and the centre too.", "Densities of states are of both spins, and are converged to about 5%, except beside narrow peaks and in dips. Those at the Fermi level are averaged over about 0.1 eV, so beside a steep edge they take in its tail.", "The rest of the states lies in shells that aren't named, such as most elements' outer s, or in no orbital, as between the atoms. Most metals' empty p shells aren't projected on, so their neighbours' counts and shares take in part of that weight.", "The empty d shell of Sr is projected on for the shares, and not for the counts.", "The d shell of Sr is wide enough to take in part of the neighbours' states, so its weight at the Fermi level can be too high."], "caution": "The crystal's structure or ground state is in some doubt; see the notes after the results.", "structure": {"cell": {"a": 8.006, "c": 11.475}, "sites": [["Sr", "4a", 0, 0, 0.25], ["Ni", "4d", 0, 0.5, 0], ["Ni", "16k", 0.0634, 0.205, 0], ["Ni", "16l", 0.111, 0.611, 0.3243], ["Zn", "16l", 0.1819, 0.6819, 0.1213]], "relaxed_in": "r²SCAN", "starting_structure": "a calculated one from the Alexandria database"}, "values": {"filled_shells": {"Ni 3d": {"electrons_per_atom": 9.0, "centre_eV": -1.75, "lower_mark_eV": -3.4, "upper_mark_eV": -0.5}, "Zn 3d": {"electrons_per_atom": 10.0, "centre_eV": -7.24, "lower_mark_eV": -7.5, "upper_mark_eV": -6.8}}, "states_at_the_fermi_level_per_eV_per_atom": 0.74, "mean_states_per_eV_per_atom_in_ranges_from_the_fermi_level": {"−1.5 to 0 eV": 1.84, "−0.3 to 0 eV": 0.84, "0 to 0.3 eV": 0.64, "0 to 1.5 eV": 0.47}, "shares_at_the_fermi_level_percent": {"Ni 3d": 82, "Sr 4d": 2, "Zn 3d": 1, "the rest": 15}, "states_at_the_fermi_level_per_eV_per_atom_of_its_element": {"Sr 4d": 0.24, "Ni 3d": 0.95, "Zn 3d": 0.013}}, "ground_state": {"method": "r²SCAN", "program": "our DFT code", "energy_above_hull_meV_per_atom": 0, "magnetic_order": "ferromagnetic", "kind_of_order_is_decided_in_this_method": false}, "notes_on_the_results": {"notes": ["Within 1.5 eV of the Fermi level the density of states, per eV and atom and averaged over about 0.1 eV, is highest (2.73) at −0.95 eV. It stays above half of that from −2.93 to −0.38 eV, which reaches beyond those 1.5 eV. Within 1.5 eV of the Fermi level it is lowest (0.37) at +0.80 eV.", "The remaining notes are on the crystal's structure and ground state.", "The magnetic order is undecided, since the lowest states are too close to rank with confidence. DFT often gives a metal weak moments that the real one lacks, so this one's may not be real."]}, "run_times": {"this_property": ["Our DFT code, r²SCAN single point with density of states, 2 runs (28 atoms, 6×6×6 k-mesh, 12×12×12 k-mesh for the density of states, spin-polarised): 7.8 to 7.9 min each on 16 vCPUs (Intel Xeon).", "Of these, the runs added for the analysis of the shells (methods run: r²SCAN) used 2.1 vCPU-hours.", "Of these, the runs added for the analysis of the Fermi level (methods run: r²SCAN) used 2.1 vCPU-hours.", "A calculation may also rest on runs that weren't added for it."]}}